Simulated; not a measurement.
{"formula": "Ag(BF4)Cl", "space_group": "P4/nmm", "property": "effective masses", "method": {"name": "r²SCAN without spin–orbit coupling or phonons, as the bare bands' conductivity masses, averaged over each edge's carriers at 300 K", "program": "The DFT code and BoltzTraP2 26.3.1", "known_error": "Our tests don't cover masses that fail their checks, or that are from a gap under 0.1 eV."}, "notes": ["Carrier masses, by BoltzTraP2 on the DFT code's bands in r²SCAN without spin–orbit coupling, whose gap is 0.19 eV. They are averaged over the carriers in all of a band edge's valleys at 300 K, with one relaxation time. The figures in these notes are only a guide, and aren't given as values.", "Values are capped at 50 mₑ. A heavier mass is only rough, and the interpolation's noise can make it far too light.", "The remaining notes are on the crystal's structure and ground state.", "r²SCAN can choose the wrong magnetic order, or give one to a crystal that really has none."], "caution": "Some of these results are doubtful; see the notes after them.", "values": {"electron_mass_mₑ": null, "hole_mass_mₑ": null}, "structure": {"origin_choice": 2, "cell": {"a": 6.892, "c": 4.738}, "sites": [["Ag", "2c", 0.25, 0.25, 0.1562], ["B", "2a", 0.75, 0.25, 0], ["Cl", "2c", 0.25, 0.25, 0.6578], ["F", "8i", 0.25, 0.5858, 0.1745]], "relaxed_in": "r²SCAN", "starting_structure": "a calculated one, made by putting other elements into a structure from the Materials Project or the Crystallography Open Database and relaxing it with the learned potential PET-OMat"}, "ground_state": {"method": "r²SCAN", "program": "dft", "energy_above_hull_meV_per_atom": 49, "magnetic_order": "antiferromagnetic"}, "notes_on_the_results": {"notes": ["Electrons: 5.32 mₑ in the ab plane and 0.086 along c, with a harmonic mean of 0.25. Their density-of-states mass, with all bands and valleys, is 2.66 mₑ. At the edge's own wavevector, the next band of its spin lies 0.03 eV higher. Among the states within 0.1 eV of the edge, that vertical distance falls to zero.", "Holes: 79 mₑ in the ab plane and 0.92 along c, with a harmonic mean of 2.70. Their density-of-states mass, with all bands and valleys, is 15.0 mₑ. Two bands of one spin meet at the edge, to within 5 meV.", "The magnetic cell is twice as large as the crystal's primitive cell. That folds the bands, so the next band can be the same one, brought from another wavevector.", "The interpolation failed our checks on a uniform k-mesh of 125 points, so these masses are from one of 864, with any finer points near the band edges.", "These masses aren't settled, since they fail our usual checks: an interpolated band edge lies 41 meV from the calculated one.", "The remaining notes are on the crystal's structure and ground state.", "In r²SCAN, a gap as narrow as this crystal's is often half the real one, or less."]}, "run_times": {"this_property": ["r²SCAN single point with band energies, 68 runs (28 atoms, 192 k-points, spin-polarised): from 12 s (bands at 2 k-points) to 4.2 min (bands at 301 k-points) on 16 vCPUs, summing to 1.8 h.", "BoltzTraP2, band interpolation and Boltzmann transport (28 atoms, 24 bands, 689 irreducible k-points): 15 s on 4 vCPUs (AMD EPYC).", "BoltzTraP2, band interpolation and Boltzmann transport, 2 runs (28 atoms, 24 bands): 65 s (1,929 irreducible k-points) and 6.5 min (5,271 irreducible k-points) on 32 vCPUs (AMD EPYC).", "Together these used 32 vCPU-hours."]}}